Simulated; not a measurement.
{"material": "amorphous SiO₂/largely crystalline HfO₂ with an oxide layer of 75% Ho and 25% Ce", "family": "dipole layers between amorphous silica and largely crystalline hafnia", "design": {"dopant": "Ho", "codopant": "Ce", "share": 25}, "added_cations_1e14_per_cm2": {"Ce": 1.81, "Ho": 5.44}, "method": "Learned potentials made this structure. NEP89 quenched the two films, and PET-MAD relaxed them, and then, with every mass set to 25 u, melted the middle of the stack at 5000 K, held it at 3200 K for 4.5 ps, cooled it to 1400 K in 9 ps and then to 100 K, and relaxed it. r²SCAN in our DFT code at 500 eV (PAW, Γ point, dipole correction) then relaxed it for up to 12 steps, towards 0.12 eV/Å. Atoms tagged 0 stayed where the potentials put them, and those tagged 2 moved as one body. The undoped stacks' and crystalline oxides' values were calculated beforehand in our DFT code, with the same PAW files. A threshold shift is the vacuum step of a blank, which is the same stack with a layer of HfO₂, less this stack's. The learned potential is poor for open 4f shells, so it melted Y in place of Ho, and only the DFT relaxation tells the two apart. There Ho is trivalent, with its 4f electrons held in the core, so their levels are left out of the gap.", "check_against_measurements": "This method missed its check: for six elements, differences between mean shifts were 0.32 V off, where 0.25 was allowed and predicting no change gives 0.44. That supports a large change's direction, and not its size. The other quantities are unchecked. No measured shift was compared for Ce. No measured shift was compared for Ho.", "limits": "There is no silicon channel, gate metal or fixed charge, and the layer was put at the interface by hand. The potentials have no explicit long-range electrostatics. PET-MAD's energies favour large dipoles more than r²SCAN's do, so it probably exaggerates differences between layers. The slab's free faces can set its gap. The melt's height is fixed by an assumed volume for each oxide, which the added thickness mostly repeats.", "note": "This is one small glass. Its step scatters from glass to glass by 0.6 to 1.2 V, depending on the layer, so only the mean of many is a prediction. A state's shares are as our DFT code divides it among the atoms, and another division would give other shares.", "caution": "Some of these results are doubtful; see the notes after them.", "zero_of_the_shifts": "The blank only adds HfO₂ to HfO₂, which should shift nothing, yet its vacuum step lies 0.26 ± 0.05 V from that of the stack with no layer, for an unknown cause. So the zero of these shifts is unsure by about that much, and those from the blank were mostly more negative than the measured ones.", "threshold_shift_of_all_cells_V": {"mean": -0.411, "standard_error": 0.067, "cells": 126, "mean_from_the_stack_with_no_layer": -0.133}, "r2SCAN": {"vacuum_step_hafnia_less_silica_eV": -1.15, "slab_gap_eV": 1.83, "highest_filled_state_shares": {"O": 0.95, "Si": 0.0, "Hf": 0.03, "Ho": 0.01, "Ce": 0.0}, "lowest_empty_state_shares": {"O": 0.04, "Si": 0.0, "Hf": 0.0, "Ho": 0.0, "Ce": 0.96}, "threshold_shift_V": 0.266, "largest_force_left_eV_per_angstrom": 0.31, "dopants": {"Ce": {"effective_coordination_number": 4.43, "oxygen_bond_angstrom": 2.186, "share_of_its_oxygens_on_Si": 0.6, "share_of_its_oxygens_on_Hf": 0.4}, "Ho": {"effective_coordination_number": 5.73, "oxygen_bond_angstrom": 2.285, "share_of_its_oxygens_on_Si": 0.5, "share_of_its_oxygens_on_Hf": 0.54}}, "Si_O_Si_bridges": 40, "oxygens_on_one_Si": 16, "O_O_bonds": 0}, "structure_from_the_learned_potentials": {"cell_angstrom": [10.5, 10.5, 29.0], "elements": "O Si O O O O Si O O O Si O O Si O O Si Si Si O O Si O O O Si Si O Si O O O Si O O Si Si O O Si O Si O Si O O O O Si Si O O Si O O Si O O Si O O O O O O O Si O O O Si O O O Hf O O O O O Hf O O Hf O O Hf O O O Hf O O O Hf O O O Hf O Hf O O O O O O O O O O O Hf O O Hf Hf Hf O O Hf O O Hf Hf Hf Hf Hf Hf Hf O O O Hf Hf Hf O O O O O O Hf O O Ho Ce O O Ho Ho O O Ho O Ce O O O Ho Ho O O O O", "tags": "010010001011001101110100101100110100100110001000000100100001011101101111112212221112112212212112212111222112122222112122222121222111111121111212111111111111111111111", "positions_angstrom": [[7.891, 5.193, 6.347], [9.302, 1.765, 10.342], [6.822, 0.282, 8.076], [1.609, 0.13, 8.027], [1.692, 1.632, 10.332], [0.536, 1.276, 5.905], [8.693, 3.921, 7.011], [8.406, 7.182, 8.048], [0.499, 9.088, 13.932], [0.491, 7.145, 7.94], [8.964, 4.632, 10.159], [7.774, 1.858, 9.874], [2.058, 3.404, 5.397], [9.74, 7.282, 8.987], [9.796, 6.045, 10.071], [7.246, 9.146, 9.917], [4.563, 2.6, 8.285], [2.154, 5.862, 11.684], [3.946, 2.583, 13.807], [7.615, 4.794, 10.947], [5.439, 8.671, 7.78], [1.205, 7.636, 13.918], [3.94, 5.146, 5.258], [1.858, 6.798, 5.667], [3.658, 8.032, 9.998], [4.308, 0.776, 5.957], [7.361, 4.857, 14.735], [1.237, 4.63, 12.199], [6.03, 9.64, 8.93], [7.02, 7.79, 5.874], [6.649, 3.734, 15.79], [3.2, 10.458, 11.521], [7.302, 1.797, 8.343], [9.761, 8.644, 9.88], [4.41, 7.724, 5.512], [0.564, 7.515, 6.344], [8.606, 9.351, 10.769], [9.622, 7.086, 5.716], [4.414, 2.258, 5.208], [3.144, 1.553, 11.022], [9.242, 0.381, 11.27], [1.221, 1.483, 8.829], [6.127, 2.892, 8.383], [3.434, 6.524, 5.994], [3.658, 5.709, 12.36], [3.928, 3.719, 7.331], [5.436, 10.142, 5.599], [4.317, 1.161, 7.548], [8.194, 6.815, 6.468], [3.628, 3.622, 5.742], [8.135, 2.38, 7.059], [0.503, 3.731, 16.064], [0.884, 2.815, 6.326], [3.536, 6.479, 7.604], [10.107, 1.378, 9.008], [1.424, 10.497, 6.405], [8.848, 4.271, 8.571], [2.868, 0.084, 5.669], [5.616, 8.594, 6.163], [9.709, 3.246, 10.892], [0.703, 9.109, 6.086], [2.692, 8.131, 14.496], [5.285, 3.244, 13.267], [2.295, 5.91, 10.06], [10.112, 3.799, 6.238], [4.078, 2.358, 9.886], [3.646, 6.497, 9.283], [1.507, 2.741, 7.842], [2.875, 3.492, 14.742], [8.288, 8.804, 12.246], [4.162, 9.218, 10.98], [4.895, 5.643, 9.768], [6.404, 5.587, 13.641], [6.564, 6.055, 20.226], [10.157, 0.732, 22.263], [8.41, 10.116, 21.976], [4.643, 1.086, 18.113], [6.658, 9.794, 23.787], [8.408, 7.392, 21.784], [8.405, 2.142, 21.776], [2.583, 4.232, 16.741], [8.217, 4.96, 18.426], [7.02, 0.363, 13.844], [4.907, 8.646, 23.365], [10.134, 6.344, 20.125], [10.093, 3.298, 19.664], [1.406, 8.648, 23.368], [1.406, 4.87, 21.978], [9.086, 1.139, 15.504], [4.906, 10.117, 21.973], [8.406, 3.393, 23.362], [8.281, 1.949, 17.883], [8.407, 4.867, 21.976], [1.388, 5.665, 17.759], [8.28, 6.837, 19.487], [3.158, 2.101, 23.732], [3.161, 7.352, 23.741], [8.224, 8.672, 14.873], [6.657, 5.981, 22.267], [6.299, 3.608, 19.308], [6.018, 10.26, 18.816], [0.562, 6.444, 14.798], [4.904, 4.869, 21.977], [6.654, 7.353, 23.735], [6.656, 2.101, 23.73], [3.839, 5.714, 16.033], [4.401, 3.91, 17.764], [4.903, 7.394, 21.781], [3.302, 6.418, 20.056], [4.904, 2.143, 21.776], [10.153, 2.1, 23.735], [1.406, 10.118, 21.975], [3.156, 0.732, 22.261], [1.403, 7.396, 21.786], [3.094, 1.049, 20.147], [8.152, 2.853, 19.579], [8.408, 8.646, 23.367], [6.268, 4.793, 17.571], [3.155, 9.794, 23.788], [1.403, 2.145, 21.778], [4.905, 3.393, 23.362], [10.158, 9.792, 23.791], [10.154, 7.35, 23.744], [1.474, 6.841, 19.405], [10.156, 5.983, 22.27], [1.437, 2.625, 19.788], [1.405, 3.396, 23.364], [6.658, 0.73, 22.26], [3.155, 5.984, 22.269], [6.657, 9.023, 13.48], [2.053, 2.623, 17.855], [8.851, 4.362, 14.366], [6.727, 1.094, 20.118], [7.288, 8.054, 16.46], [5.069, 7.357, 19.63], [4.526, 2.622, 19.504], [6.656, 4.542, 23.79], [3.048, 3.726, 20.144], [4.313, 9.131, 19.006], [1.636, 8.623, 18.778], [5.848, 6.754, 17.793], [10.156, 4.541, 23.792], [2.494, 10.39, 18.487], [3.155, 4.542, 23.792], [6.891, 8.522, 19.528], [9.88, 5.665, 16.468], [4.316, 6.594, 14.333], [8.87, 7.513, 17.679], [5.7, 8.158, 15.058], [10.483, 1.671, 17.097], [9.389, 10.458, 13.746], [5.023, 8.68, 12.25], [1.764, 0.169, 16.631], [2.319, 10.419, 14.572], [6.82, 9.977, 17.026], [0.52, 3.507, 13.787], [4.107, 1.16, 14.55], [0.706, 1.397, 13.805], [4.972, 10.204, 9.958], [7.026, 1.422, 15.842], [5.614, 4.657, 11.576], [1.487, 7.2, 12.358], [7.584, 5.984, 15.946], [0.71, 0.782, 19.111], [3.066, 2.384, 12.388]]}, "structure_after_r2SCAN": {"cell_angstrom": [10.5, 10.5, 29.0], "elements": "O Si O O O O Si O O O Si O O Si O O Si Si Si O O Si O O O Si Si O Si O O O Si O O Si Si O O Si O Si O Si O O O O Si Si O O Si O O Si O O Si O O O O O O O Si O O O Si O O O Hf O O O O O Hf O O Hf O O Hf O O O Hf O O O Hf O O O Hf O Hf O O O O O O O O O O O Hf O O Hf Hf Hf O O Hf O O Hf Hf Hf Hf Hf Hf Hf O O O Hf Hf Hf O O O O O O Hf O O Ho Ce O O Ho Ho O O Ho O Ce O O O Ho Ho O O O O", "tags": "010010001011001101110100101100110100100110001000000100100001011101101111112212221112112212212112212111222112122222112122222121222111111121111212111111111111111111111", "positions_angstrom": [[7.891, 5.193, 6.347], [9.3, 1.777, 10.316], [6.822, 0.282, 8.076], [1.609, 0.13, 8.027], [1.68, 1.677, 10.326], [0.536, 1.276, 5.905], [8.693, 3.921, 7.011], [8.406, 7.182, 8.048], [0.511, 9.458, 13.362], [0.491, 7.145, 7.94], [8.963, 4.649, 10.148], [7.772, 1.886, 9.87], [2.058, 3.404, 5.397], [9.74, 7.282, 8.987], [9.789, 6.063, 10.076], [7.242, 9.148, 9.917], [4.563, 2.6, 8.285], [2.169, 5.858, 11.646], [3.964, 2.745, 13.734], [7.63, 4.789, 10.956], [5.439, 8.671, 7.78], [1.177, 8.036, 13.718], [3.94, 5.146, 5.258], [1.858, 6.798, 5.667], [3.556, 8.097, 9.893], [4.308, 0.776, 5.957], [7.169, 5.34, 14.501], [1.089, 4.807, 12.169], [6.03, 9.64, 8.93], [7.02, 7.79, 5.874], [6.496, 4.203, 15.524], [3.153, 10.485, 11.469], [7.302, 1.797, 8.343], [9.792, 8.677, 9.813], [4.41, 7.724, 5.512], [0.564, 7.515, 6.344], [8.64, 9.347, 10.721], [9.622, 7.086, 5.716], [4.414, 2.258, 5.208], [3.145, 1.578, 10.975], [9.242, 0.381, 11.203], [1.221, 1.483, 8.829], [6.127, 2.892, 8.383], [3.434, 6.524, 5.994], [3.649, 5.544, 12.261], [3.928, 3.719, 7.331], [5.436, 10.142, 5.599], [4.317, 1.161, 7.548], [8.194, 6.815, 6.468], [3.628, 3.622, 5.742], [8.135, 2.38, 7.059], [0.323, 4.094, 15.704], [0.884, 2.815, 6.326], [3.536, 6.479, 7.604], [10.103, 1.407, 8.981], [1.424, 10.497, 6.405], [8.848, 4.271, 8.571], [2.868, 0.084, 5.669], [5.616, 8.594, 6.163], [9.7, 3.254, 10.9], [0.703, 9.109, 6.086], [2.555, 8.631, 14.451], [5.419, 3.245, 13.253], [2.292, 5.916, 10.02], [10.112, 3.799, 6.238], [4.072, 2.374, 9.857], [3.629, 6.534, 9.256], [1.507, 2.741, 7.842], [2.835, 3.583, 14.567], [8.354, 8.758, 12.171], [4.08, 9.244, 10.892], [4.928, 5.767, 9.753], [6.211, 5.928, 13.334], [6.418, 6.733, 19.744], [10.031, 1.319, 21.78], [8.283, 10.703, 21.493], [4.62, 1.783, 17.612], [6.531, 10.381, 23.305], [8.282, 7.98, 21.301], [8.279, 2.73, 21.293], [2.43, 4.59, 16.33], [8.064, 5.44, 18.066], [6.985, 0.572, 13.288], [4.78, 9.234, 22.882], [10.054, 6.821, 19.677], [9.925, 3.645, 18.844], [1.28, 9.236, 22.886], [1.279, 5.457, 21.495], [8.901, 1.958, 14.864], [4.78, 10.704, 21.49], [8.28, 3.981, 22.879], [7.978, 2.274, 17.478], [8.281, 5.455, 21.493], [1.218, 6.05, 17.342], [8.215, 7.305, 19.043], [3.032, 2.688, 23.249], [3.035, 7.94, 23.258], [8.167, 9.123, 14.729], [6.53, 6.568, 21.784], [6.13, 4.163, 18.972], [5.956, 10.952, 18.185], [0.349, 6.989, 14.583], [4.778, 5.456, 21.494], [6.527, 7.94, 23.253], [6.529, 2.689, 23.247], [3.504, 6.091, 15.48], [4.221, 4.467, 17.362], [4.776, 7.981, 21.298], [3.197, 7.005, 19.562], [4.778, 2.73, 21.293], [10.027, 2.687, 23.252], [1.28, 10.705, 21.492], [3.03, 1.319, 21.778], [1.277, 7.983, 21.303], [2.951, 1.611, 19.659], [7.952, 3.313, 19.106], [8.282, 9.233, 22.884], [6.075, 5.31, 17.234], [3.029, 10.382, 23.306], [1.277, 2.732, 21.296], [4.779, 3.981, 22.879], [10.032, 10.38, 23.309], [10.028, 7.938, 23.261], [1.365, 7.308, 18.888], [10.03, 6.571, 21.787], [1.281, 3.131, 19.305], [1.278, 3.983, 22.881], [6.532, 1.318, 21.778], [3.029, 6.571, 21.786], [6.689, 9.18, 13.256], [1.951, 2.906, 17.419], [8.679, 4.916, 14.138], [6.621, 1.606, 19.684], [7.088, 8.567, 16.314], [4.906, 8.006, 19.124], [4.347, 3.187, 19.068], [6.529, 5.129, 23.307], [2.824, 4.312, 19.616], [4.26, 9.814, 18.515], [1.559, 9.099, 18.284], [5.499, 7.222, 17.329], [10.03, 5.128, 23.309], [2.252, 10.931, 18.02], [3.028, 5.129, 23.309], [6.851, 9.046, 18.587], [9.702, 6.084, 16.108], [4.108, 7.09, 13.908], [8.854, 7.907, 17.247], [5.646, 8.434, 14.78], [10.162, 2.173, 16.782], [9.292, 10.711, 13.581], [4.947, 8.663, 12.136], [1.383, 0.632, 16.177], [2.203, 10.84, 14.236], [6.583, 10.584, 16.34], [0.004, 3.618, 13.555], [4.199, 1.336, 14.513], [0.596, 1.633, 13.374], [4.962, 10.226, 9.935], [6.649, 1.92, 15.056], [5.611, 4.718, 11.513], [1.848, 7.32, 12.362], [7.358, 6.484, 15.668], [0.519, 1.207, 18.76], [3.161, 2.409, 12.323]]}, "notes_on_the_results": {"known_limit": "Where our DFT code holds a lanthanide's 4f shell in the core, it uses pslibrary's PAW files with an added f projector. That projector was set by agreement with VASP, so a repeat in VASP isn't wholly independent. "}, "run_times": ["melt and quench of 2 cells with the learned potential PET-MAD, 64 runs (165 atoms): 2,097 to 5,542 s each on 4 vCPUs (AMD EPYC, Intel Xeon).", "r²SCAN relaxation in our DFT code, 128 runs (165 atoms): 341 to 6,477 s each on 16 vCPUs (AMD EPYC, Intel Xeon).", "HSE06 single point in our DFT code, 4 runs (165 atoms): 601 to 777 s each on 16 vCPUs (AMD EPYC)."]}